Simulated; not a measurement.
{"formula": "La2PdCu3P4", "space_group": "P-4m2", "property": "Bader charges", "method": {"name": "r²SCAN, with Bader's analysis of the density", "program": "our DFT code", "known_error": "In our tests on over 100 crystals, our DFT code's and VASP's mean charges of an element differed by 0.01 e in the median, and by about 0.3 e at most, in perchlorates, where our DFT code's match a calculation with all the electrons."}, "notes": ["Sites are numbered by element in the order of the structure's list, and are given only where an element's atoms differ by 0.05 e or more.", "A Bader charge is not an oxidation state: in a salt it's usually smaller, and in an alloy it also counts how the atoms share the space.", "Our own script averages the atoms' charges, and gives any maximum of the density on a bond between two like atoms of a non-metal or metalloid to those atoms.", "Electrons between the atoms, as in an electride, count as an atom's unless the density has a maximum there."], "values": {"mean_charges_e": {"La": 1.64, "Pd": -0.36, "Cu": 0.15, "P": -0.84}, "charges_of_unlike_sites_e": {"Cu1": 0.2, "Cu2": 0.12, "P1": -0.74, "P2": -0.73, "P3": -0.94}, "mean_basin_volumes_Å3": {"La": 20.2, "Pd": 17.5, "Cu": 12.4, "P": 18.9}}, "structure": {"cell": {"a": 4.237, "c": 9.491}, "sites": [["La", "2g", 0, 0.5, 0.2533], ["Pd", "1a", 0, 0, 0], ["Cu", "1b", 0.5, 0.5, 0], ["Cu", "2g", 0, 0.5, 0.615], ["P", "1c", 0.5, 0.5, 0.5], ["P", "1d", 0, 0, 0.5], ["P", "2g", 0, 0.5, 0.862]], "relaxed_in": "r²SCAN", "starting_structure": "a calculated one from the Alexandria database"}, "ground_state": {"method": "r²SCAN", "program": "our DFT code", "energy_above_hull_meV_per_atom": 31, "magnetic_order": "none"}, "run_times": {"this_property": ["Our DFT code, r²SCAN single point with Bader charges (10 atoms, 576 k-points): 51 s on 4 vCPUs (AMD EPYC)."]}}